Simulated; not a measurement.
{"formula": "Sr3Ga4Al2", "space_group": "P-6m2", "property": "electric field gradients and quadrupole couplings", "method": {"name": "r²SCAN", "program": "dft", "known_error": "In our tests on 74 crystals, 83 quadrupole couplings of various elements lay typically 10% from the measured ones, and within 25% four times in five, though small ones can be far off."}, "notes": ["The gradients are for atoms at rest. Vzz is the tensor's principal value of largest size. A coupling is the size of eQVzz/h, for the isotope's tabulated quadrupole moment Q (Stone, IAEA, INDC(NDS)-0833, 2021). A site's number counts its element's sites in the structure's order."], "caution": "Some of these results are doubtful; see the notes after them.", "structure": {"cell": {"a": 4.373, "c": 28.793}, "sites": [["Sr", "2g", 0, 0, 0.0823], ["Sr", "2g", 0, 0, 0.25], ["Sr", "2g", 0, 0, 0.4146], ["Ga", "1c", "1/3", "2/3", 0], ["Ga", "1e", "2/3", "1/3", 0], ["Ga", "2h", "1/3", "2/3", 0.1661], ["Ga", "2h", "1/3", "2/3", 0.3327], ["Ga", "2i", "2/3", "1/3", 0.332], ["Al", "1d", "1/3", "2/3", 0.5], ["Al", "1f", "2/3", "1/3", 0.5], ["Al", "2i", "2/3", "1/3", 0.1662]], "relaxed_in": "r²SCAN", "starting_structure": "a calculated one from the Alexandria database"}, "values": {"sites": {"Sr1": {"Vzz_1e21_V_per_m2": -0.71, "asymmetry": 0.0, "isotope": "87Sr", "quadrupole_coupling_size_MHz": 5.27, "highest_NQR_line_MHz": 0.878}, "Sr2": {"Vzz_1e21_V_per_m2": -0.72, "asymmetry": 0.0, "isotope": "87Sr", "quadrupole_coupling_size_MHz": 5.34, "highest_NQR_line_MHz": 0.89}, "Sr3": {"Vzz_1e21_V_per_m2": -0.88, "asymmetry": 0.0, "isotope": "87Sr", "quadrupole_coupling_size_MHz": 6.47, "highest_NQR_line_MHz": 1.08}, "Ga1": {"Vzz_1e21_V_per_m2": 3.89, "asymmetry": 0.0, "isotope": "69Ga", "quadrupole_coupling_size_MHz": 16.1, "highest_NQR_line_MHz": 8.05}, "Ga2": {"Vzz_1e21_V_per_m2": 3.18, "asymmetry": 0.0, "isotope": "69Ga", "quadrupole_coupling_size_MHz": 13.1, "highest_NQR_line_MHz": 6.56}, "Ga3": {"Vzz_1e21_V_per_m2": 4.81, "asymmetry": 0.0, "isotope": "69Ga", "quadrupole_coupling_size_MHz": 19.9, "highest_NQR_line_MHz": 9.95}, "Ga4": {"Vzz_1e21_V_per_m2": 3.71, "asymmetry": 0.0, "isotope": "69Ga", "quadrupole_coupling_size_MHz": 15.4, "highest_NQR_line_MHz": 7.68}, "Ga5": {"Vzz_1e21_V_per_m2": 3.41, "asymmetry": 0.0, "isotope": "69Ga", "quadrupole_coupling_size_MHz": 14.1, "highest_NQR_line_MHz": 7.06}, "Al1": {"Vzz_1e21_V_per_m2": 2.18, "asymmetry": 0.0, "Vzz_axis": "along c", "isotope": "27Al", "quadrupole_coupling_size_MHz": 7.72, "highest_NQR_line_MHz": 2.31}, "Al2": {"Vzz_1e21_V_per_m2": 2.14, "asymmetry": 0.0, "Vzz_axis": "along c", "isotope": "27Al", "quadrupole_coupling_size_MHz": 7.59, "highest_NQR_line_MHz": 2.28}, "Al3": {"Vzz_1e21_V_per_m2": 1.77, "asymmetry": 0.0, "Vzz_axis": "along c", "isotope": "27Al", "quadrupole_coupling_size_MHz": 6.28, "highest_NQR_line_MHz": 1.89}}}, "ground_state": {"method": "r²SCAN", "program": "dft", "energy_above_hull_meV_per_atom": 13, "magnetic_order": "none"}, "notes_on_the_results": {"notes": ["At Al3, a coarser mesh of k-points changes the gradient by 10%.", "By Löwdin's projections, Al1's p orbital along the axis of Vzz holds 0.80 electrons, and the two across it 0.78 each on average; Al2's p orbital along the axis of Vzz holds 0.80 electrons, and the two across it 0.78 each on average; Al3's p orbital along the axis of Vzz holds 0.76 electrons, and the two across it 0.72 each on average. These counts move charge from anions to cations, so they compare only between sites with like neighbours, and to about 0.03 electron. In our tests an imbalance of under 0.2 electron followed the gradient poorly.", "At Sr1, Sr2, Sr3, Ga1, Ga2, Ga3, Ga4 and Ga5, a coarser mesh of k-points may change the gradient by up to a quarter, or by 0.04 × 10²¹ V/m² where it is small."]}, "run_times": {"this_property": ["r²SCAN single point with electric field gradients, 2 runs (18 atoms): 16 s (242 k-points) and 30 s (675 k-points) on 16 vCPUs (AMD EPYC).", "r²SCAN single point (18 atoms, 242 k-points): 30 s on 16 vCPUs (AMD EPYC).", "Together these used 20 vCPU-minutes."]}}